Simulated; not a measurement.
{"formula": "NaBa4F10", "space_group": "C2/m", "property": "relaxed structure and formation energy", "method": {"name": "r²SCAN", "program": "dft", "known_error": "On oxides and halides in our tests, it missed measured formation enthalpies by 0.07 eV per atom and volumes by 1% on average. Its competing phases and elements may have used any of our builds. Put on one zero, their energies agreed within 0.13 meV per atom in nine of ten, but about one magnetic run in fifty ended in another state."}, "notes": ["The hull is built from a list of measured and predicted phases of these elements, in the same method. Most of those were relaxed by a learned potential and then loosely by DFT, which in a few left the potential's cell as it was.", "A label such as Ba1 counts that element's sites, in the structure's order.", "The formation energy is relative to bcc Na, bcc Ba and F₂ molecules.", "Where the moments lie on non-metals, the gap in r²SCAN can be far narrower than a hybrid functional's.", "r²SCAN can choose the wrong magnetic order, or give one to a crystal that really has none."], "caution": "Some of these results are doubtful; see the notes after them.", "structure": {"cell": {"a": 7.525, "b": 4.374, "c": 16.963, "beta": 96.85}, "sites": [["Na", "2a", 0, 0, 0], ["Ba", "4i", 0.1954, 0, 0.6067], ["Ba", "4i", 0.4138, 0, 0.1804], ["F", "4i", 0.0654, 0, 0.1301], ["F", "4i", 0.1529, 0, 0.447], ["F", "4i", 0.238, 0, 0.7653], ["F", "4i", 0.3757, 0, 0.0115], ["F", "4i", 0.4561, 0, 0.339]], "relaxed_in": "r²SCAN", "before_relaxation": {"source": "a calculated one from the Alexandria database", "space_group": "R-3m", "cell": {"a": 4.415, "c": 50.892}, "sites": [["Na", "3a", 0, 0, 0], ["Ba", "6c", 0, 0, 0.2024], ["Ba", "6c", 0, 0, 0.3926], ["F", "6c", 0, 0, 0.0438], ["F", "6c", 0, 0, 0.1489], ["F", "6c", 0, 0, 0.2553], ["F", "6c", 0, 0, 0.3354], ["F", "6c", 0, 0, 0.446]]}}, "values": {"formation_energy_eV_per_atom": -3.731, "energy_above_hull_meV_per_atom": 12, "cohesive_energy_eV_per_atom": 4.93, "band_gap_eV": 1.7, "gap_is_direct": false, "least_direct_gap_eV": 1.79, "density_g_per_cm3": 4.57, "volume_Å3_per_atom": 18.48, "magnetic_order": "ferromagnetic", "kind_of_order_is_decided_in_this_method": false, "net_moment_μB_per_formula_unit": 1.0, "dimensions_of_bonding": 3, "is_polar": false, "nearest_neighbours_Å": {"F–F": 1.96, "Na–F": 2.2, "Ba–F": 2.65}, "neighbours": {"Na": "8 F (2 at 2.20, 4 at 2.40 and 2 at 2.81 Å) [distorted NaF₈ hexagonal bipyramid]", "Ba1 and Ba2": "8 F at 2.65 to 2.85 Å [BaF₈ cube]", "F1": "1 Na at 2.20 Å and 3 Ba (2 at 2.65 and 1 at 2.66 Å)", "F2, F3 and F5": "4 Ba at 2.67 to 2.69 Å", "F4": "1 F at 1.96 Å, 3 Na (2 at 2.40 and 1 at 2.81 Å) and 1 Ba at 2.85 Å"}, "shortest_distances_of_other_pairs_Å": {"Na–Ba": 3.88}, "lowest_mixture_of_other_formulas": [{"formula": "BaF2", "space_group": "Fm-3m", "share_of_atoms": 0.8, "formation_energy_eV_per_atom": -4.183, "structure_is_from": "the Materials Project"}, {"formula": "NaF", "space_group": "Fm-3m", "share_of_atoms": 0.133, "formation_energy_eV_per_atom": -2.951, "structure_is_from": "the Materials Project"}, {"formula": "F2", "space_group": "C2/c", "share_of_atoms": 0.067, "formation_energy_eV_per_atom": -0.048, "structure_is_from": "the Materials Project"}], "energy_above_that_mixture_meV_per_atom": 12}, "notes_on_the_results": {"notes": ["DFT reaches this structure both by itself and after a learned potential has taken the relaxation's first steps. No distortion of lower symmetry was looked for, except any that an order of spins or orbitals brings, so the crystal may be unstable against one.", "The crystal's relaxation began in space group R-3m with 15 atoms in the primitive cell, and didn't keep that symmetry.", "Through its 8 F, Na shares edges with 6 Na and 6 Ba. Through its 8 F, Ba1 shares edges with 12 Ba. Through its 8 F, Ba2 shares edges with 3 Na and 9 Ba.", "No other structure of this formula was found to lie lower.", "The magnetic order is undecided, since an order that lay near or below parallel spins in rougher runs has no final run on this structure.", "The band gap is indirect, from a point near k = (0.27, 0.2, −0.5) to the zone-boundary point k = (1, 0, −0.5). Both edges of the gap belong to the minority spin. The least direct gap within one spin lies at a point near k = (0.9, 0.1, −0.08). Here k is in the reciprocal axes of the conventional cell."]}, "run_times": {"relaxation_and_ground_state": ["The learned potential PET-MAD, first guess at the structure, which DFT may not use (15 atoms): 12 s on 4 vCPUs (Intel Xeon).", "r²SCAN single point, 9 runs (15 atoms): from 11 s (98 k-points, spin-polarised, light settings) to 22 s (128 k-points, spin-polarised, light settings) on 4 vCPUs (Intel Xeon), summing to 2.4 min.", "r²SCAN single point, 20 runs (spin-polarised): from 7 s (15 atoms, 256 k-points, light settings) to 1.9 min (60 atoms, 64 k-points, light settings) on 16 vCPUs, summing to 7.1 min.", "r²SCAN relaxation, 6 runs (spin-polarised): from 7 s (15 atoms, 64 k-points, 5 steps) to 1.8 min (60 atoms, 20 k-points, 9 steps) on 16 vCPUs (Intel Xeon), summing to 4.3 min.", "r²SCAN single point, 2 runs (15 atoms, 100 k-points, spin-polarised, light settings): 1.8 to 2.9 min each on 4 vCPUs (Intel Xeon).", "r²SCAN single point with band energies, 2 runs (15 atoms, 150 k-points, spin-polarised): 15 s (bands at 72 k-points) and 39 s (bands at 54 k-points) on 16 vCPUs.", "Together these used 3.8 vCPU-hours."]}}